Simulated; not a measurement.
{"formula": "KRe2O4F7", "space_group": "P2/c", "property": "Bader charges", "method": {"name": "r²SCAN+rVV10, with Bader's analysis of the density", "program": "our DFT code", "known_error": "In our tests on over 100 crystals, our DFT code's and VASP's mean charges of an element differed by 0.01 e in the median, and by about 0.3 e at most, in perchlorates, where our DFT code's match a calculation with all the electrons."}, "notes": ["Sites are numbered by element in the order of the structure's list, and are given only where an element's atoms differ by 0.05 e or more.", "A Bader charge is not an oxidation state: in a salt it's usually smaller, and in an alloy it also counts how the atoms share the space.", "Our own script averages the atoms' charges, and gives any maximum of the density on a bond between two like atoms of a non-metal or metalloid to those atoms.", "The values leave out spin–orbit coupling.", "The remaining notes are on the crystal's structure and ground state.", "The gap of a halide in r²SCAN+rVV10 is typically 25 to 35% too narrow, by our tests."], "values": {"mean_charges_e": {"K": 0.93, "Re": 3.22, "O": -0.72, "F": -0.64}, "charges_of_unlike_sites_e": {"O1": -0.69, "O2": -0.75, "F1": -0.75, "F2": -0.66, "F3": -0.6, "F4": -0.6}, "mean_basin_volumes_Å3": {"K": 18.5, "Re": 8.9, "O": 15.2, "F": 13.5}}, "structure": {"cell": {"a": 5.413, "b": 4.932, "c": 14.883, "beta": 105.39}, "sites": [["K", "2e", 0, 0.1629, 0.25], ["Re", "4g", 0.3737, 0.2563, 0.6085], ["O", "4g", 0.2502, 0.3907, 0.5028], ["O", "4g", 0.3615, 0.0926, 0.9032], ["F", "2f", 0.5, 0.8989, 0.25], ["F", "4g", 0.1183, 0.3799, 0.6682], ["F", "4g", 0.1736, 0.0564, 0.0941], ["F", "4g", 0.4501, 0.4386, 0.3351]], "relaxed_in": "r²SCAN+rVV10", "starting_structure": "a measured one from the Crystallography Open Database"}, "ground_state": {"method": "r²SCAN+rVV10", "program": "our DFT code", "energy_above_hull_meV_per_atom": 0, "magnetic_order": "none"}, "notes_on_the_results": {"notes": ["The remaining notes are on the crystal's structure and ground state.", "Its volume ends 8% smaller than in the measured structure from which it began. The calculation leaves out thermal and zero-point expansion."]}, "run_times": {"this_property": ["Our DFT code, r²SCAN+rVV10 single point with Bader charges (28 atoms, 100 k-points): 22 s on 16 vCPUs (AMD EPYC)."]}}